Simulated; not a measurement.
{"formula": "LaAgMgFeO6", "space_group": "Pc", "property": "magnetic ordering temperature, exchange couplings and magnons", "method": {"name": "r²SCAN+U (U = 2.5 eV on Fe) fit to collinear orders' energies, with a classical Monte Carlo", "program": "The DFT code and UppASD 6.0.2", "known_error": "On oxides and fluorides with a U it was mostly too low, and came within a quarter of the measured ordering temperature for 7 of 9 in our first test but only 1 of 11 in a second, where it gave 0.1 to 2 times the measured one, and it was far too high for a ferromagnetic iodide."}, "notes": ["The couplings are from the energies of collinear orders, with the relaxed crystal held. 21 runs were made, in cells of up to 40 atoms. The k-meshes have 36 to 72 points.", "The magnons are from linear spin-wave theory without anisotropy.", "The Curie–Weiss temperature is much rougher than an ordering temperature, and can have the wrong sign where couplings compete.", "A coupling's neighbours are the number of such pairs that an atom of its first site has, on average.", "With the same couplings, quantum spins S would have mean-field and Curie–Weiss temperatures (S + 1)/S times as large as these classical ones.", "With a U the couplings and magnons may still be too strong. Classical spins order too low, which can hide that in the temperature.", "The remaining notes are on the crystal's structure and ground state.", "In our tests on oxides, the gap in r²SCAN with a U missed measured ones by 0.5 eV on average, and was about as often too wide as too narrow.", "r²SCAN+U can choose the wrong magnetic order, or give one to a crystal that really has none."], "structure": {"cell": {"a": 5.18, "b": 5.461, "c": 9.86, "beta": 120.49}, "sites": [["Ag", "2a", 0, 0.2448, 0], ["La", "2a", 0.2398, 0.1907, 0.7511], ["Mg", "2a", 0.8108, 0.3163, 0.2603], ["Fe", "2a", 0.5161, 0.2637, 0.5011], ["O", "2a", 0.1446, 0.0615, 0.439], ["O", "2a", 0.1967, 0.476, 0.9176], ["O", "2a", 0.4775, 0.2251, 0.3087], ["O", "2a", 0.6146, 0.3138, 0.7036], ["O", "2a", 0.7799, 0.0481, 0.0858], ["O", "2a", 0.8571, 0.4831, 0.5758]], "relaxed_in": "r²SCAN+U (U = 2.5 eV on Fe)", "starting_structure": "a calculated one from the Materials Project"}, "values": {"neel_temperature_K": 41, "mean_field_temperature_K": 61, "curie_weiss_temperature_K": -45, "model_keeps_the_order": true, "magnon_bandwidth_meV": 9.0, "fastest_magnon_speed_km_per_s": 5.3, "slowest_magnon_speed_km_per_s": 1.9, "mean_spins_with_what_they_induce_μB": {"Fe": 4.0}, "chief_couplings": [{"pair": "Fe–Fe", "distance_Å": 5.18, "neighbours": 2, "spins": "opposed", "J_meV": -4.77}, {"pair": "Fe–Fe", "distance_Å": 5.46, "neighbours": 2, "spins": "parallel", "J_meV": 0.04}, {"pair": "Fe–Fe", "distance_Å": 5.56, "neighbours": 2, "spins": "opposed", "J_meV": -0.35}, {"pair": "Fe–Fe", "distance_Å": 5.65, "neighbours": 2, "spins": "parallel", "J_meV": 1.05}, {"pair": "Fe–Fe", "distance_Å": 5.71, "neighbours": 2, "spins": "opposed", "J_meV": -0.47}, {"pair": "Fe–Fe", "distance_Å": 5.79, "neighbours": 2, "spins": "parallel", "J_meV": -0.09}, {"pair": "Fe–Fe", "distance_Å": 7.53, "neighbours": 2, "spins": "opposed", "J_meV": -1.4}, {"pair": "Fe–Fe", "distance_Å": 8.5, "neighbours": 2, "spins": "opposed", "J_meV": 0.14}]}, "ground_state": {"method": "r²SCAN+U", "program": "dft", "energy_above_hull_meV_per_atom": 138, "magnetic_order": "antiferromagnetic"}, "notes_on_the_results": {"notes": ["They are fitted to E = −Σ J e·e over pairs of unit vectors, so a positive J favours parallel spins. There are 8 couplings, out to 8.5 Å, which take in those of longer bonds. The fit has no separate term for one bond within that reach, at 7.53 Å, so its coupling is either missing or taken in by others. The fit misses the energies by 0.02 meV per spin, where those energies span 14 meV per spin.", "All of one atom's couplings add up to: Fe +15.7 meV. In such a sum each counts as positive where it favours this order. In the model, parallel spins lie 14 meV per spin above this order, with the structure held.", "In the model this order is stable against every small turn, so no spiral, canting or other order lies lower."]}, "run_times": {"this_property": ["r²SCAN+U single point, 21 runs (spin-polarised): from 21 s to 86 s (both of those: 40 atoms, 48 k-points) on 16 vCPUs, summing to 16 min.", "UppASD, classical Heisenberg Monte Carlo temperature scan with the model's ground state and spin waves (4 spins and 32 couplings per cell, supercells of some thousands of spins): 19 s on 16 vCPUs (AMD EPYC).", "Together these used 4.4 vCPU-hours."]}}